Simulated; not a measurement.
{"formula": "Na2Zn(OH)4", "space_group": "P2_1/c", "property": "Raman spectrum", "method": {"name": "harmonic modes at Γ, from force constants, Born charges and Raman tensors by perturbation theory in r²SCAN, with Placzek's formula for a powder's areas at 532 nm and 300 K, off resonance", "program": "The DFT code, with our own scripts for the modes, their symmetries and their areas", "known_error": "In our tests on 40 insulators, half of 110 measured Raman lines were met within 1.4%, and nine in ten within 7%; the line of largest area was the one that is measured strongest in 8 of 10 crystals (whose spectra we took from memory), and no efficiency was set against a measured one."}, "notes": ["Strongest means of largest area. Widths aren't calculated, and a narrow line may stand taller.", "Only a few kinds of bond are examined in naming a mode's motion, so it may also stretch others.", "The remaining notes are on the crystal's structure and ground state.", "The gap in r²SCAN is typically 20 to 30% too narrow, by our tests."], "caution": "Some of these results are doubtful; see the notes after them.", "values": {"lines_allowed_by_symmetry": 66, "strongest_line_cm-1": 3626, "strongest_line_percent_of_area": 22, "strongest_line_efficiency_1e-9_per_cm_per_sr": 61, "total_efficiency_1e-9_per_cm_per_sr": 280, "lines": [{"frequency_cm-1": 76, "symmetry": "Bg", "area_percent_of_strongest": "<1", "kinetic_energy_and_motion": "Zn 58%, O 26%"}, {"frequency_cm-1": 84, "symmetry": "Ag", "area_percent_of_strongest": 3, "kinetic_energy_and_motion": "Zn 62%, O 27%"}, {"frequency_cm-1": 97, "symmetry": "Bg", "area_percent_of_strongest": "<1", "kinetic_energy_and_motion": "Zn 60%, O 27%"}, {"frequency_cm-1": 98, "symmetry": "Ag", "area_percent_of_strongest": 6, "kinetic_energy_and_motion": "Zn 36%, Na 33%, O 29%"}, {"frequency_cm-1": 100, "symmetry": "Bg", "area_percent_of_strongest": "<1", "kinetic_energy_and_motion": "Zn 56%, O 33%"}, {"frequency_cm-1": 104, "symmetry": "Ag", "area_percent_of_strongest": 8, "kinetic_energy_and_motion": "Zn 55%, O 41%"}, {"frequency_cm-1": 111, "symmetry": "Ag", "area_percent_of_strongest": 3, "kinetic_energy_and_motion": "Na 52%, O 40%"}, {"frequency_cm-1": 122, "symmetry": "Ag", "area_percent_of_strongest": 5, "kinetic_energy_and_motion": "O 44%, Zn 34%, Na 21%"}, {"frequency_cm-1": 122, "symmetry": "Bg", "area_percent_of_strongest": 7, "kinetic_energy_and_motion": "O 44%, Na 31%, Zn 19%"}, {"frequency_cm-1": 137, "symmetry": "Ag", "area_percent_of_strongest": 7, "kinetic_energy_and_motion": "O 52%, Na 33%"}, {"frequency_cm-1": 137, "symmetry": "Bg", "area_percent_of_strongest": "<1", "kinetic_energy_and_motion": "O 62%, Na 29%; shifts OH groups"}, {"frequency_cm-1": 144, "symmetry": "Bg", "area_percent_of_strongest": "<1", "kinetic_energy_and_motion": "Na 47%, O 30%, Zn 21%"}, {"frequency_cm-1": 153, "symmetry": "Ag", "area_percent_of_strongest": "<1", "kinetic_energy_and_motion": "Na 63%, O 31%"}, {"frequency_cm-1": 164, "symmetry": "Bg", "area_percent_of_strongest": 4, "kinetic_energy_and_motion": "Na 52%, O 42%"}, {"frequency_cm-1": 175, "symmetry": "Bg", "area_percent_of_strongest": "<1", "kinetic_energy_and_motion": "Na 71%, O 24%"}, {"frequency_cm-1": 177, "symmetry": "Ag", "area_percent_of_strongest": "<1", "kinetic_energy_and_motion": "O 50%, Na 39%"}, {"frequency_cm-1": 178, "symmetry": "Bg", "area_percent_of_strongest": "<1", "kinetic_energy_and_motion": "Na 57%, O 39%"}, {"frequency_cm-1": 180, "symmetry": "Ag", "area_percent_of_strongest": "<1", "kinetic_energy_and_motion": "Na 60%, O 33%"}, {"frequency_cm-1": 198, "symmetry": "Bg", "area_percent_of_strongest": 2, "kinetic_energy_and_motion": "O 73%, Na 17%; shifts OH groups"}, {"frequency_cm-1": 205, "symmetry": "Ag", "area_percent_of_strongest": 5, "kinetic_energy_and_motion": "Na 71%, O 22%"}, {"frequency_cm-1": 209, "symmetry": "Bg", "area_percent_of_strongest": 2, "kinetic_energy_and_motion": "Na 54%, O 43%"}, {"frequency_cm-1": 213, "symmetry": "Ag", "area_percent_of_strongest": "<1", "kinetic_energy_and_motion": "Na 53%, O 36%"}, {"frequency_cm-1": 229, "symmetry": "Ag", "area_percent_of_strongest": 4, "kinetic_energy_and_motion": "Na 49%, O 43%"}, {"frequency_cm-1": 238, "symmetry": "Ag", "area_percent_of_strongest": 2, "kinetic_energy_and_motion": "O 68%, Na 24%; shifts OH groups"}, {"frequency_cm-1": 239, "symmetry": "Bg", "area_percent_of_strongest": 2, "kinetic_energy_and_motion": "O 47%, Na 46%"}, {"frequency_cm-1": 244, "symmetry": "Bg", "area_percent_of_strongest": "<1", "kinetic_energy_and_motion": "O 54%, Na 40%; shifts OH groups"}, {"frequency_cm-1": 255, "symmetry": "Ag", "area_percent_of_strongest": 2, "kinetic_energy_and_motion": "O 66%, Na 25%; shifts OH groups"}, {"frequency_cm-1": 255, "symmetry": "Bg", "area_percent_of_strongest": "<1", "kinetic_energy_and_motion": "O 67%, Na 26%; shifts OH groups"}, {"frequency_cm-1": 271, "symmetry": "Ag", "area_percent_of_strongest": 1, "kinetic_energy_and_motion": "O 67%, Na 28%; shifts OH groups"}, {"frequency_cm-1": 278, "symmetry": "Ag", "area_percent_of_strongest": 1, "kinetic_energy_and_motion": "O 68%, Na 25%; shifts OH groups"}, {"frequency_cm-1": 281, "symmetry": "Bg", "area_percent_of_strongest": 2, "kinetic_energy_and_motion": "O 63%, Na 30%; shifts OH groups"}, {"frequency_cm-1": 302, "symmetry": "Bg", "area_percent_of_strongest": "<1", "kinetic_energy_and_motion": "O 60%, Na 34%; shifts OH groups"}, {"frequency_cm-1": 322, "symmetry": "Ag", "area_percent_of_strongest": 2, "kinetic_energy_and_motion": "O 81%; shifts OH groups"}, {"frequency_cm-1": 349, "symmetry": "Bg", "area_percent_of_strongest": 1, "kinetic_energy_and_motion": "O 71%, Na 19%; shifts OH groups"}, {"frequency_cm-1": 391, "symmetry": "Ag", "area_percent_of_strongest": 4, "kinetic_energy_and_motion": "O 82%, Zn 15%; shifts OH groups"}, {"frequency_cm-1": 403, "symmetry": "Bg", "area_percent_of_strongest": "<1", "kinetic_energy_and_motion": "O 81%; shifts OH groups"}, {"frequency_cm-1": 423, "symmetry": "Bg", "area_percent_of_strongest": 3, "kinetic_energy_and_motion": "O 81%; shifts OH groups"}, {"frequency_cm-1": 427, "symmetry": "Ag", "area_percent_of_strongest": 1, "kinetic_energy_and_motion": "O 85%; shifts OH groups"}, {"frequency_cm-1": 463, "symmetry": "Ag", "area_percent_of_strongest": 32, "kinetic_energy_and_motion": "O 86%; shifts OH groups"}, {"frequency_cm-1": 466, "symmetry": "Bg", "area_percent_of_strongest": "<1", "kinetic_energy_and_motion": "O 76%; shifts OH groups"}, {"frequency_cm-1": 486, "symmetry": "Ag", "area_percent_of_strongest": 25, "kinetic_energy_and_motion": "O 78%, H 15%; shifts OH groups"}, {"frequency_cm-1": 488, "symmetry": "Bg", "area_percent_of_strongest": 1, "kinetic_energy_and_motion": "O 58%, H 38%; shifts OH groups"}, {"frequency_cm-1": 514, "symmetry": "Bg", "area_percent_of_strongest": "<1", "kinetic_energy_and_motion": "O 44%, H 44%"}, {"frequency_cm-1": 521, "symmetry": "Ag", "area_percent_of_strongest": 3, "kinetic_energy_and_motion": "H 79%, O 18%; turns OH groups"}, {"frequency_cm-1": 646, "symmetry": "Bg", "area_percent_of_strongest": 2, "kinetic_energy_and_motion": "H 93%; turns OH groups"}, {"frequency_cm-1": 652, "symmetry": "Ag", "area_percent_of_strongest": 4, "kinetic_energy_and_motion": "H 97%; turns OH groups"}, {"frequency_cm-1": 671, "symmetry": "Ag", "area_percent_of_strongest": 9, "kinetic_energy_and_motion": "H 96%; turns OH groups"}, {"frequency_cm-1": 708, "symmetry": "Bg", "area_percent_of_strongest": 3, "kinetic_energy_and_motion": "H 95%; turns OH groups"}, {"frequency_cm-1": 794, "symmetry": "Bg", "area_percent_of_strongest": 2, "kinetic_energy_and_motion": "H 95%; turns OH groups"}, {"frequency_cm-1": 805, "symmetry": "Ag", "area_percent_of_strongest": "<1", "kinetic_energy_and_motion": "H 95%; turns OH groups"}, {"frequency_cm-1": 833, "symmetry": "Ag", "area_percent_of_strongest": 2, "kinetic_energy_and_motion": "H 95%; turns OH groups"}, {"frequency_cm-1": 852, "symmetry": "Bg", "area_percent_of_strongest": "<1", "kinetic_energy_and_motion": "H 94%; turns OH groups"}, {"frequency_cm-1": 885, "symmetry": "Ag", "area_percent_of_strongest": "<1", "kinetic_energy_and_motion": "H 95%; turns OH groups"}, {"frequency_cm-1": 894, "symmetry": "Ag", "area_percent_of_strongest": 2, "kinetic_energy_and_motion": "H 95%; turns OH groups"}, {"frequency_cm-1": 902, "symmetry": "Bg", "area_percent_of_strongest": 1, "kinetic_energy_and_motion": "H 93%; turns OH groups"}, {"frequency_cm-1": 954, "symmetry": "Bg", "area_percent_of_strongest": 1, "kinetic_energy_and_motion": "H 95%; turns OH groups"}, {"frequency_cm-1": 1141, "symmetry": "Ag", "area_percent_of_strongest": "<1", "kinetic_energy_and_motion": "H 97%; turns OH groups"}, {"frequency_cm-1": 1142, "symmetry": "Bg", "area_percent_of_strongest": 3, "kinetic_energy_and_motion": "H 97%; turns OH groups"}, {"frequency_cm-1": 3491, "symmetry": "Ag", "area_percent_of_strongest": 79, "kinetic_energy_and_motion": "H 94%; stretches O–H"}, {"frequency_cm-1": 3493, "symmetry": "Bg", "area_percent_of_strongest": 1, "kinetic_energy_and_motion": "H 94%; stretches O–H"}, {"frequency_cm-1": 3626, "symmetry": "Ag", "area_percent_of_strongest": 100, "kinetic_energy_and_motion": "H 94%; stretches O–H"}, {"frequency_cm-1": 3633, "symmetry": "Bg", "area_percent_of_strongest": 7, "kinetic_energy_and_motion": "H 94%; stretches O–H"}, {"frequency_cm-1": 3651, "symmetry": "Ag", "area_percent_of_strongest": 20, "kinetic_energy_and_motion": "H 94%; stretches O–H"}, {"frequency_cm-1": 3657, "symmetry": "Bg", "area_percent_of_strongest": 10, "kinetic_energy_and_motion": "H 94%; stretches O–H"}, {"frequency_cm-1": 3750, "symmetry": "Ag", "area_percent_of_strongest": 55, "kinetic_energy_and_motion": "H 94%; stretches O–H"}, {"frequency_cm-1": 3750, "symmetry": "Bg", "area_percent_of_strongest": 3, "kinetic_energy_and_motion": "H 94%; stretches O–H"}], "optical_modes_by_where_symmetry_allows_them": {"Raman": "33Ag + 33Bg", "infrared": "32Au + 31Bu"}, "mean_electronic_permittivity": 2.5}, "structure": {"cell": {"a": 7.775, "b": 6.411, "c": 10.917, "beta": 129.75}, "sites": [["Na", "4e", 0.0084, 0.0607, 0.2825], ["Na", "4e", 0.4852, 0.75, 0.9932], ["Zn", "4e", 0.1845, 0.246, 0.6319], ["O", "4e", 0.1291, 0.7338, 0.9456], ["O", "4e", 0.182, 0.174, 0.9603], ["O", "4e", 0.3283, 0.0228, 0.2895], ["O", "4e", 0.3259, -0.0076, 0.7593], ["H", "4e", 0.2092, 0.6724, 0.0503], ["H", "4e", 0.1827, 0.0233, 0.973], ["H", "4e", 0.2673, 0.602, 0.7253], ["H", "4e", 0.4526, 0.5283, 0.2628]], "relaxed_in": "r²SCAN", "starting_structure": "a measured one from the Crystallography Open Database"}, "ground_state": {"method": "r²SCAN", "program": "dft", "energy_above_hull_meV_per_atom": 0, "magnetic_order": "none"}, "notes_on_the_results": {"notes": ["The line at 3491 cm⁻¹ is 79% as strong as the strongest, so the calculation's error could make them change places.", "In the vibration at 3626 cm⁻¹, with the largest move of an atom taken as 0.1 Å, the first-order changes of length include −0.01 to +0.11 Å for O–H (0.97 to 0.98 Å long) and 0.00 to +0.02 Å for Na–H (2.23 to 2.67 Å long, and changing most at 2.64).", "For the three strongest lines, the sites with at least 15% of the kinetic energy are: H4 (72%) and H1 (21%) in the Ag line at 3626 cm⁻¹; H2 (93%) in the Ag line at 3491 cm⁻¹; H3 (93%) in the Ag line at 3750 cm⁻¹. An element's sites are numbered in the structure's order.", "A separate calculation of its harmonic spectrum, by frozen waves, found no imaginary mode at its own wavevectors.", "The remaining notes are on the crystal's structure and ground state.", "Its volume ends 5% smaller than in the measured structure from which it began, which is beyond the usual error."]}, "run_times": {"this_property": ["r²SCAN DFPT Γ-point phonons, permittivity and Born charges with their ground state (44 atoms, 24 k-points, further k-points of its own for the field's response): 2.5 min on 16 vCPUs (Intel Xeon).", "r²SCAN DFPT Raman tensors and χ⁽²⁾ with their ground state (44 atoms, 12 k-points, 36-point k-mesh for the density and further k-points of its own for the field's response): 2.7 min on 16 vCPUs (Intel Xeon).", "Together these used 84 vCPU-minutes."]}}